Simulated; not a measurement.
{"formula": "TiTa4Mo", "space_group": "C2/m", "property": "orbital make-up of the electronic states", "method": {"name": "r²SCAN, with Löwdin's projections of the states", "program": "our DFT code", "known_error": "In our tests on 61 crystals, our DFT code and VASP agreed within 0.05 eV on a centre and 1 point on a share nine times in ten, but another choice of orbitals often changes a share by 10 to 60% of itself, and typically moves a centre by 0.1 eV, or by 0.3 for an early metal's d and 0.7 for a metal's p."}, "notes": ["Our DFT code projects the states on free atoms' orbitals, made orthogonal by Löwdin's method, and our own script averages over energy, so counts and shares are approximate.", "A shell's centre is the mean energy of the middle 80% of its filled states, over all its element's atoms, and its marks are the means around their 10% and 90% points. Its count includes its share of the bonds, so a formally empty shell has one too.", "Energies are from the Fermi level, and states are counted down to −17 eV. A shell may have gaps between its marks, so its centre is a mean and needn't be a level. Weight in a distant band can pull a mark far out, and the centre too.", "Densities of states are of both spins, and are converged to about 5%, except beside narrow peaks and in dips. Those at the Fermi level are averaged over about 0.1 eV, so beside a steep edge they take in its tail.", "The rest of the states lies in shells that aren't named, such as most elements' outer s, or in no orbital, as between the atoms. Most metals' empty p shells aren't projected on, so their neighbours' counts and shares take in part of that weight.", "These states are calculated without spin–orbit coupling, which would split Ta 5d."], "structure": {"cell": {"a": 10.3, "b": 3.224, "c": 6.623, "beta": 108.27}, "sites": [["Ti", "2a", 0, 0, 0], ["Ta", "4i", 0.3324, 0, 0.1736], ["Ta", "4i", 0.3426, 0, 0.6607], ["Mo", "2c", 0, 0, 0.5]], "relaxed_in": "r²SCAN", "starting_structure": "a calculated one from the Alexandria database"}, "values": {"filled_shells": {"Ti 3d": {"electrons_per_atom": 2.8, "centre_eV": -1.23, "lower_mark_eV": -3.3, "upper_mark_eV": -0.2}, "Ta 5d": {"electrons_per_atom": 4.0, "centre_eV": -1.85, "lower_mark_eV": -3.8, "upper_mark_eV": -0.4}, "Mo 4d": {"electrons_per_atom": 5.4, "centre_eV": -2.04, "lower_mark_eV": -3.9, "upper_mark_eV": -0.6}}, "states_at_the_fermi_level_per_eV_per_atom": 1.19, "mean_states_per_eV_per_atom_in_ranges_from_the_fermi_level": {"−1.5 to 0 eV": 1.34, "−0.3 to 0 eV": 1.37, "0 to 0.3 eV": 1.11, "0 to 1.5 eV": 0.63}, "shares_at_the_fermi_level_percent": {"Ta 5d": 54, "Ti 3d": 23, "Mo 4d": 7, "the rest": 15}, "states_at_the_fermi_level_per_eV_per_atom_of_its_element": {"Ti 3d": 1.64, "Ta 5d": 0.97, "Mo 4d": 0.51}}, "ground_state": {"method": "r²SCAN", "program": "our DFT code", "energy_above_hull_meV_per_atom": 44, "magnetic_order": "none"}, "notes_on_the_results": {"notes": ["Within 1.5 eV of the Fermi level the density of states, per eV and atom and averaged over about 0.1 eV, is highest (1.49) at the lower end of that range. Within 1.5 eV of the Fermi level it is lowest (0.32) at +1.20 eV."]}, "run_times": {"this_property": ["Our DFT code, r²SCAN single point with density of states (6 atoms, 864 k-points, 4,851-point k-mesh for the density of states): 45 s on 16 vCPUs (Intel Xeon)."]}}